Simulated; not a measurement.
{"formula": "LiTlSe2", "space_group": "I-42d", "property": "electric field gradients and quadrupole couplings", "method": {"name": "r²SCAN+rVV10", "program": "dft", "known_error": "In our tests on 74 crystals, 83 quadrupole couplings of various elements lay typically 10% from the measured ones, and within 25% four times in five, though small ones can be far off."}, "notes": ["The gradients are for atoms at rest. Vzz is the tensor's principal value of largest size. A coupling is the size of eQVzz/h, for the isotope's tabulated quadrupole moment Q (Stone, IAEA, INDC(NDS)-0833, 2021).", "Spin–orbit coupling is left out, which can move the gradients at and beside Tl. In our tests it moved some heavy elements' by next to nothing, and Bi's in Bi₂Se₃ by over half.", "We haven't compared a gradient at Tl with measurement, so the known error doesn't cover it.", "The remaining notes are on the crystal's structure and ground state.", "Without spin–orbit coupling, a narrow gap in r²SCAN+rVV10 of a compound of Sb, Te, Hg or Tl can be too wide as well as too narrow.", "With spin–orbit coupling a gap in r²SCAN+rVV10 is usually too narrow, so it needn't be nearer the real one than the gap without."], "structure": {"cell": {"a": 5.971, "c": 12.015}, "sites": [["Li", "4a", 0, 0, 0], ["Tl", "4b", 0, 0, 0.5], ["Se", "8d", 0.2297, 0.25, 0.125]], "relaxed_in": "r²SCAN+rVV10", "starting_structure": "a calculated one, made by putting other elements into a structure from the Materials Project or the Crystallography Open Database and relaxing it with the learned potential PET-OMat"}, "values": {"sites": {"Li": {"Vzz_1e21_V_per_m2": 0.008, "asymmetry": 0.0, "Vzz_axis": "along c", "isotope": "7Li", "quadrupole_coupling_size_MHz": 0.008, "highest_NQR_line_MHz": 0.004}, "Tl": {"Vzz_1e21_V_per_m2": 0.4, "asymmetry": 0.0}, "Se": {"Vzz_1e21_V_per_m2": -29.3, "asymmetry": 0.57}}}, "ground_state": {"method": "r²SCAN+rVV10", "program": "dft", "energy_above_hull_meV_per_atom": 0, "magnetic_order": "none"}, "run_times": {"this_property": ["r²SCAN+rVV10 single point with electric field gradients (8 atoms, 200 k-points): 33 s on 4 vCPUs (Intel Xeon)."]}}